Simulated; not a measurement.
{"material": "amorphous Ge₂₆Ag₇Te₄₃Se₂₄", "nominal_atomic_percent": {"Ag": 7.0, "Ge": 26.0, "Se": 24.0, "Te": 43.0}, "how_its_cells_were_made": "The learned potential PET-MAD-S 1.6 cooled 6 melts of about 100 atoms (starting temperature 900 to 1100 K) at 6.8 to 8.3 K/ps, under 1 GPa and with its pressure corrected to DFT's, to 45% of their starting temperature, and then to 300 K in a few ps. VASP, in r²SCAN+rVV10 without spin, then relaxed each glass's atoms and volume at 0 K. The melts were cooled under a load, which was chosen to bring six trial glasses near their measured densities. So fast a quench leaves more disorder than a real glass has, and the composition may really crystallise or unmix.", "cell": "Number 5 of 6. One cell's values scatter about the glass's.", "atoms_in_the_cell": {"Ag": 6, "Ge": 26, "Se": 24, "Te": 43}, "structure": {"method": "A learned potential's quench, last relaxed in r²SCAN+rVV10 by our DFT code.", "cubic_cell_side_angstrom": 14.537, "positions_angstrom": {"Ag": [[2.59, 8.22, 1.95], [9.53, 14.18, 12.53], [9.27, 13.24, 0.74], [1.02, 9.26, 12.36], [9.74, 14.41, 8.51], [2.67, 4.86, 8.16]], "Ge": [[1.99, 9.03, 9.93], [0.78, 4.34, 4.54], [0.68, 7.73, 5.01], [4.21, 7.63, 7.37], [3.95, 10.73, 4.79], [1.71, 14.03, 12.58], [2.13, 11.69, 0.29], [13.32, 5.27, 12.87], [14.16, 10.52, 7.82], [5.73, 2.57, 2.77], [12.86, 3.88, 1.97], [8.49, 10.47, 8.66], [5.62, 12.51, 10.7], [6.61, 7.87, 0.67], [12.79, 0.45, 2.17], [0.17, 13.43, 8.46], [1.03, 2.18, 10.24], [7.91, 2.87, 5.99], [5.26, 13.25, 2.4], [6.81, 5.11, 8.6], [7.51, 10.45, 13.51], [11.27, 10.58, 13.75], [5.62, 2.13, 6.53], [13.16, 0.91, 6.08], [6.62, 4.45, 14.2], [11.73, 10.23, 7.59]], "Se": [[1.86, 9.9, 4.14], [14.33, 0.4, 11.43], [12.74, 0.23, 8.34], [0.64, 12.19, 6.47], [3.94, 13.11, 4.44], [7.48, 2.24, 14.5], [6.99, 14.1, 9.32], [11.67, 8.08, 8.59], [3.68, 7.26, 9.65], [5.69, 4.95, 12.09], [14.28, 11.65, 9.96], [8.8, 4.1, 7.81], [9.49, 9.65, 12.49], [0.69, 9.79, 0.72], [6.67, 10.28, 10.1], [4.15, 2.49, 4.74], [0.64, 8.41, 7.9], [8.2, 6.09, 0.35], [3.18, 11.09, 9.15], [11.35, 9.86, 1.54], [7.81, 9.83, 1.31], [2.29, 11.69, 12.42], [6.37, 6.71, 6.87], [14.44, 2.24, 2.99]], "Te": [[9.29, 1.64, 10.68], [4.9, 3.29, 8.81], [1.06, 5.78, 11.61], [2.83, 6.15, 5.62], [12.98, 7.2, 0.03], [7.06, 13.01, 13.12], [2.31, 0.54, 8.51], [10.37, 10.17, 5.35], [10.62, 11.76, 9.42], [4.35, 0.85, 1.26], [0.09, 4.15, 8.88], [0.58, 6.13, 2.56], [1.11, 14.06, 0.61], [4.74, 10.29, 7.32], [11.44, 2.85, 5.73], [11.78, 6.58, 3.78], [10.64, 2.18, 2.29], [13.49, 10.92, 2.42], [7.75, 13.45, 2.98], [11.71, 13.1, 13.83], [4.51, 11.1, 1.1], [13.21, 5.42, 5.96], [9.2, 6.67, 4.66], [12.35, 13.61, 4.43], [9.13, 7.9, 8.31], [8.18, 11.6, 6.26], [5.05, 7.16, 2.73], [3.9, 0.55, 11.67], [11.27, 5.45, 11.28], [13.36, 2.94, 13.99], [7.5, 6.31, 10.79], [5.72, 14.04, 7.06], [6.08, 9.31, 4.31], [9.42, 0.72, 5.83], [10.06, 2.47, 14.07], [12.8, 8.9, 12.33], [1.21, 1.36, 5.97], [8.01, 4.26, 3.73], [2.5, 7.25, 13.57], [5.61, 8.73, 12.94], [11.68, 2.96, 10.21], [4.44, 4.41, 1.12], [2.67, 3.11, 12.03]]}}, "density": {"method": "The volume that VASP's r²SCAN+rVV10 gave after the learned potential's quench.", "known_error": "It was about 4% under the measured density in 32 chalcogenide glasses and films.", "g_per_cm3": 5.36}, "thermal_conductivity": {"method": "Calculated by the harmonic theory of Allen and Feldman, in r²SCAN+rVV10 without spin, by our plane-wave PAW DFT code. That relaxed the cell's atoms again at its volume, to 0.003 eV/Å, and found its force constants by perturbation theory, at 420 eV and Γ. They were interpolated to 4×4×4 wavevectors. The long-ranged forces of the Born charges are left out in this cell, where the filled and empty levels at that k-point, which may be a defect's, lie within 0.5 eV, and the levels there are smeared by 0.05 eV. A mode's diffusivity sums its couplings to the others by the heat flux, and we gave that sum's delta function a Gaussian's standard deviation of 0.32 meV, which is four spacings of the lower half of the modes. The modes have Bose–Einstein statistics, and the structure is frozen at every temperature. Anharmonicity, the long free paths of sound waves, any electrons' heat and a film's interfaces are left out.", "known_error": "It usually reads low, and it failed its check on changes. For about 35 chalcogenide glasses and films at room temperature, it gave a median of about 0.75 of the measured value, and 0.6 to 1.15 for eight in ten. Most bulk selenides read about 0.7, as did Ge₂Sb₂Te₅, the best-measured film, while one laboratory's films and two Te-rich glasses mostly read high. It followed the changes among bulk Ge–Ga–Se glasses, but among like tellurides it did worse than assuming none. Other temperatures are unchecked, and many such glasses soften or crystallise below 600 K.", "at_300_k_w_per_m_k": 0.146, "along_x_y_and_z_at_300_k_w_per_m_k": [0.151, 0.154, 0.133], "by_temperature_w_per_m_k": {"100 K": 0.137, "150 K": 0.142, "200 K": 0.144, "250 K": 0.145, "300 K": 0.146, "400 K": 0.146, "500 K": 0.147, "600 K": 0.147}}, "run_times": ["r²SCAN+rVV10 relaxation, perturbation theory and Allen–Feldman sums in our DFT code (99 atoms): 3,440 s on 16 vCPUs (AMD EPYC)."]}